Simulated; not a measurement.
{"property": "adsorption energy", "adsorbate": "AsH3", "adsorbate_name": "arsine", "adsorbate_formula": "H3As", "surface": "bare Ru(0001)", "series": ["Adsorption of the hydrides of Ge, As, Se and Br on bare Ru(0001), changing the element", "Adsorption of the hydrides of group 15 on bare Ru(0001), changing the element", "Adsorption of the compounds MH3 on bare Ru(0001), changing the central atom M", "Adsorption of AsH3 on the close-packed faces of bare metals, changing the metal", "Adsorption of AsH3 on the metals, nitrides and oxides that meet in selective deposition, changing the surface", "Adsorption of AsH3 on Ru(0001), changing how the surface is ended"], "definition": "The energy of the slab with one adsorbate, less those of the relaxed clean slab and the free adsorbate, so that a negative one means binding. It has no zero-point, thermal or spin–orbit term.", "method": "Plane-wave PAW DFT, with a dipole correction and Gaussian smearing of 0.2 eV, extrapolated to none. r²SCAN+rVV10 relaxed the slabs at a cutoff of 570 eV with a shifted 2×2 mesh, and their energies are single points with a shifted 3×3 mesh. rev-vdW-DF2, vdW-DF2 and RPBE each relaxed the lowest structure and its references again, with no search of its own (so a looser form may be lower in it) and with the slab scaled to its own lattice, at 510 eV (570 for vdW-DF2). The free adsorbate is in a box, at Γ with 0.01 eV of smearing. The DFT code's cutoffs are the middle of a smooth edge, and its single points have its search for lower electronic states. The slab's runs have no spin.", "slab": "The slab was cut from the bulk crystal, with 4 atomic layers. The lowest 2 are held at the bulk's places. Its cell has 64 Ru, and one adsorbate on one side, which is 0.99 per nm².", "search": "The learned potential PET-MAD with D3 and another learned potential proposed poses from 208 starts and 48 further moves. DFT took a few steps in 8 trials, and went on to relax 2. The search was for the whole molecule, and didn't look for its reactions, whose products may lie much lower. Starts were put in contact, so a barrier may lie between the gas and a structure here.", "known_errors": "Against 16 measured energies of NH₃ and small organic molecules on Cu, Ag, Au and Pt, r²SCAN+rVV10 failed our check. It missed them by 0.22 eV on average (31% of their mean), always binding too strongly, and changes between like cases by 0.22 eV (42%). The other methods' errors in the energies were 11% in rev-vdW-DF2, 34% in vdW-DF2 and 55% in RPBE (4 cases). None of those adsorbates had As. Against the RPA on its own structures, on Cu, Ru, Mo and TiN, r²SCAN+rVV10 bound molecules more strongly by 0.42 eV on average (44%, in 38 cases), and atoms and radicals by 0.45 eV (12%, in 17). rev-vdW-DF2 did so by 21% and 13%. In 70 random cases, two searches that were at least as thorough as this one differed by over 0.05 eV in five (by up to 1.2 eV, or about 50%), and in a sixth only one of them found a minimum with the molecule whole. So a lower structure is missed in a few per cent or more. In 25 cases, 1.3 to 2 times the area moved the energy by 0.02 eV on average (1%), and 0.19 at most. On ten metallic faces two more held layers moved CO's and O's energies by 0.06 eV on average (2%), and by 0.13 at most.", "adsorption_energy_eV": {"r²SCAN+rVV10": -1.46, "rev-vdW-DF2": -1.26, "vdW-DF2": -0.78, "RPBE": -0.73}, "agreement": "The 4 functionals agree on the sign. They span 0.73 eV, or 50% of r²SCAN+rVV10's value.", "lower_product_from_another_start": {"about": "So in r²SCAN+rVV10 the whole adsorbate is at best metastable. The barrier to this wasn't calculated and may be high, and other products may lie lower.", "binding": "It is split into As (bonded to the surface's Ru) and 3 × H (bonded to the surface's Ru). Within the adsorbate 3 As–H bonds opened.", "energy_from_the_same_zero_eV": {"r²SCAN+rVV10": -4.65, "rev-vdW-DF2": -4.29, "vdW-DF2": -3.01, "RPBE": -3.48}}, "log10_of_the_desorption_rate_per_s": {"about": "Only an estimate, which takes the binding energy for the barrier. Its prefactor of 1e15 per second is assumed, and could be off by two or three powers of ten. Each 0.1 eV of error in the energy is about another, and r²SCAN+rVV10 mostly binds too strongly, so the true rate is probably higher, and may lie outside the range. A reaction may come first.", "150 °C": {"r²SCAN+rVV10": -2, "range_over_the_functionals": [-2, 6]}, "300 °C": {"r²SCAN+rVV10": 2, "range_over_the_functionals": [2, 9]}}, "in_r²SCAN+rVV10": {"geometry": {"about": "A bond here is a distance within 0.4 Å of the sum of two covalent radii, or 0.3 Å with H.", "binding": "Its As is bonded to 1 Ru of the surface.", "bonds_to_the_surface": {"adsorbate As (which had bonds to 3 H) to surface Ru": {"ang": [2.42], "bond_index_ICOBI": [0.52]}}, "height_of_its_lowest_As_over_the_outermost_Ru_ang": 2.48, "its_most_changed_bonds_free_and_adsorbed_ang": {"As–H": [[1.516, 1.509], [1.516, 1.51], [1.516, 1.51]]}, "angles_free_and_adsorbed_deg": {"at its bonded As": [[91.4, 91.4, 91.5], [97.5, 97.5, 97.6]]}, "largest_move_in_the_slab_but_for_H_ang": {"Ru": 0.06}, "shortest_distance_to_its_periodic_images_ang": 8.53}, "parts_of_the_energy_eV": {"straining_the_slab": 0.06, "straining_the_adsorbate": 0.06, "joining_the_two_in_those_shapes": -1.58}, "rVV10's_term_within_the_whole_eV": -0.28, "bader_charges_e": {"net_on_the_adsorbate's_atoms": 0.17, "at_its_closest_bonds_before_and_after": {"adsorbate As (which had bonds to 3 H)": [0.75, 0.83], "surface Ru": [-0.06, -0.09]}}, "dipole_of_the_free_adsorbate_debye": 0.24, "work_function_clean_and_covered_eV": [5.15, 4.5], "d_band_centre_of_the_clean_site_from_the_fermi_level_eV": {"Ru": -1.59}, "vibrations": {"about": "Harmonic and unscaled. The slab is fixed but for atoms bonded to the adsorbate (unless 6.5 or more times as heavy as their partner), so some modes are partly the slab's. The zero-point change is with all of it fixed. The adsorbed list has only modes with over 12% of their kinetic energy on the adsorbate. Modes against the surface are rough, and those under 100 cm⁻¹ aren't listed.", "free_per_cm": [2204, 2204, 2187, 1021, 1020, 929], "adsorbed_per_cm": [2194, 2192, 2189, 987, 986, 897, 435, 434, 249, 117], "change_of_zero_point_energy_on_adsorption_eV": 0.06}, "structure": {"about": "In Å, from the slab's nearest atom, with z along the outward normal.", "cell_ang": [[10.788, 0.0, 0.0], [-5.394, 9.343, 0.0], [0.0, 0.0, 23.0]], "adsorbate": ["As 0.00 0.00 2.42", "H -1.18 -0.56 3.17", "H 1.08 -0.74 3.17", "H 0.11 1.31 3.17"], "nearest_atoms_of_the_slab": ["Ru 0.00 0.00 0.00", "Ru 1.37 2.35 -0.07", "Ru 1.36 -2.36 -0.07", "Ru -2.72 0.01 -0.07", "Ru 2.72 0.01 -0.07", "Ru -1.36 2.35 -0.07", "Ru -1.36 -2.36 -0.07", "Ru 0.00 4.66 -0.06", "Ru 4.04 -2.33 -0.06", "Ru -4.04 -2.33 -0.06"]}}, "as_the_other_functionals_relaxed_it": {"rev-vdW-DF2": {"lattice_longer_by_percent": 0.5, "bond_from_its_As_to_Ru_ang": 2.44}, "vdW-DF2": {"lattice_longer_by_percent": 3.6, "bond_from_its_As_to_Ru_ang": 2.55}, "RPBE": {"lattice_longer_by_percent": 1.4, "bond_from_its_As_to_Ru_ang": 2.47}}, "orbital_levels_from_the_vacuum_eV": {"about": "An empty level within 1.2 eV of the vacuum is left out.", "r²SCAN+rVV10": {"free_adsorbate": {"highest_filled": -7.06}}}, "runs_below": "They are those on the slab with its adsorbate, and any that ran out of memory. The references' had like inputs, and are left out with their warnings. The first steps were stopped after six on purpose, which the DFT code can call a failure.", "run_times": ["relaxations with a learned potential, and not DFT (68 atoms): 18 s on one shared H100.", "search for poses with the learned potential PET-MAD-S 1.6.0 and D3 (68 atoms): 485 s on 16 vCPUs (AMD EPYC).", "r²SCAN+rVV10 first steps from several poses in the DFT code, 4 runs (68 atoms): 203 to 952 s each on 8 vCPUs (AMD EPYC, Intel Xeon).", "r²SCAN+rVV10 relaxation, 2 runs (68 atoms): 64 to 245 s each on 8 vCPUs (AMD EPYC).", "r²SCAN+rVV10 forces at displaced structures, for vibrations, in the DFT code (68 atoms): 1,744 s on 8 vCPUs (AMD EPYC).", "r²SCAN+rVV10 single point, 2 runs (68 atoms): 469 to 692 s each on 8 vCPUs (AMD EPYC).", "rev-vdW-DF2 relaxation, 2 runs (68 atoms): 85 to 127 s each on 8 vCPUs (AMD EPYC, Intel Xeon).", "rev-vdW-DF2 single point, 2 runs (68 atoms): 68 to 84 s each on 8 vCPUs (AMD EPYC).", "vdW-DF2 relaxation, 2 runs (68 atoms): 97 to 148 s each on 8 vCPUs (AMD EPYC, Intel Xeon).", "vdW-DF2 single point, 2 runs (68 atoms): 76 to 101 s each on 8 vCPUs (AMD EPYC).", "RPBE relaxation, 2 runs (68 atoms): 47 to 126 s each on 8 vCPUs (AMD EPYC, Intel Xeon).", "RPBE single point, 2 runs (68 atoms): 84 s each on 8 vCPUs (AMD EPYC, Intel Xeon)."]}